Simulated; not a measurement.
{"material": "amorphous Al₃₉Si₃₁Hf₂₁Zr₉ oxynitride with 44% N", "nominal_atomic_percent": {"Al": 15.73, "Hf": 8.47, "N": 26.25, "O": 33.41, "Si": 12.5, "Zr": 3.63}, "how_its_cells_were_made": "The learned potential PET-MAD-S 1.6 cooled 6 melts of about 99 atoms (starting temperature 3900 to 4400 K) at 85 to 97 K/ps, with its pressure corrected to DFT's, to 45% of their starting temperature, and then to 300 K in a few ps. VASP, in r²SCAN+rVV10 without spin, then relaxed each glass's atoms and volume at 0 K. Springs kept the hot anions from pairing. So fast a quench leaves more disorder than a real glass has, and the composition may really crystallise or unmix.", "cell": "Number 3 of 6. One cell's values scatter about the glass's.", "atoms_in_the_cell": {"Al": 16, "Hf": 8, "N": 26, "O": 33, "Si": 13, "Zr": 3}, "structure": {"method": "A learned potential's quench, last relaxed in r²SCAN+rVV10 by our DFT code.", "cubic_cell_side_angstrom": 10.513, "positions_angstrom": {"Al": [[4.88, 0.47, 3.07], [8.33, 9.71, 2.28], [3.21, 4.04, 9.94], [0.19, 6.43, 4.04], [7.48, 7.08, 4.2], [10.41, 0.94, 1.4], [8.57, 4.23, 4.38], [7.68, 3.66, 7.08], [5.77, 2.18, 9.17], [4.93, 7.69, 2.38], [1.37, 1.41, 9.26], [9.57, 1.44, 4.09], [0.92, 3.53, 3.3], [2.61, 9.97, 1.02], [9.95, 0.42, 6.98], [7.54, 1.61, 1.25]], "Hf": [[2.37, 6.51, 2.07], [0.66, 3.95, 7.82], [8.37, 6.4, 6.93], [7.14, 9.14, 8.62], [5.68, 3.23, 3.89], [3.37, 1.74, 6.49], [3.64, 9.5, 8.34], [4.92, 4.78, 7.11]], "N": [[9.22, 4.58, 7.52], [4.31, 2.64, 10.33], [1.58, 3.17, 9.58], [1.26, 7.71, 5.07], [2.14, 3.56, 6.44], [4.12, 5.24, 8.89], [7.8, 8.9, 3.78], [8.96, 6.03, 4.74], [6.45, 6.88, 5.75], [5.27, 8.12, 8.12], [3.62, 7.3, 3.53], [7.61, 2.31, 8.33], [5.82, 1.77, 2.2], [7.17, 3.31, 5.36], [10.4, 1.79, 8.14], [0.2, 6.77, 2.26], [6.78, 9.51, 6.41], [6.89, 3.01, 0.22], [5.1, 4.36, 2.08], [9.98, 3.14, 4.27], [1.63, 5.13, 3.9], [8.81, 0.55, 5.5], [1.94, 8.37, 1.24], [5.11, 2.73, 7.4], [5.08, 1.34, 4.71], [6.76, 5.14, 8.0]], "O": [[9.87, 4.49, 10.44], [2.38, 2.56, 3.51], [9.18, 8.42, 5.98], [3.18, 6.05, 5.98], [6.97, 5.7, 0.43], [0.68, 9.77, 6.86], [9.14, 1.44, 0.08], [4.33, 6.89, 0.91], [6.06, 0.34, 9.55], [10.51, 7.6, 10.09], [0.56, 0.67, 3.19], [1.32, 0.54, 0.32], [3.12, 0.27, 2.6], [10.51, 7.25, 7.49], [9.85, 9.43, 1.43], [2.12, 4.81, 0.83], [2.19, 8.17, 8.61], [5.21, 9.46, 2.09], [6.45, 6.74, 2.74], [4.02, 9.89, 10.42], [7.23, 10.35, 1.06], [6.31, 8.45, 10.42], [4.24, 4.1, 4.99], [2.35, 0.57, 5.19], [2.57, 0.8, 8.17], [0.47, 2.86, 1.62], [7.52, 4.36, 2.89], [3.99, 8.5, 5.91], [8.78, 10.4, 8.36], [4.67, 0.22, 7.12], [8.76, 1.03, 2.52], [8.05, 7.47, 8.59], [1.32, 5.61, 8.77]], "Si": [[0.94, 7.16, 8.85], [8.93, 1.45, 8.96], [0.29, 8.05, 1.16], [5.7, 9.87, 0.44], [5.58, 8.18, 6.41], [8.12, 9.51, 5.31], [2.98, 7.46, 5.06], [2.65, 4.64, 5.21], [2.1, 1.0, 3.68], [6.51, 5.26, 1.96], [0.31, 8.34, 6.29], [5.33, 3.0, 1.07], [0.79, 3.9, 0.38]], "Zr": [[6.34, 1.21, 6.28], [8.02, 4.43, 9.67], [5.4, 6.58, 9.67]]}}, "density": {"method": "The volume that VASP's r²SCAN+rVV10 gave after the learned potential's quench.", "known_error": "It was 4% from the measured density (root mean square) in 45 oxide glasses and dense films.", "g_per_cm3": 4.85}, "thermal_conductivity": {"method": "Calculated by the harmonic theory of Allen and Feldman, in r²SCAN+rVV10 without spin, by our plane-wave PAW DFT code. That relaxed the cell's atoms again at its volume, to 0.003 eV/Å, and found its force constants by perturbation theory, at 500 eV and Γ. They were interpolated to 4×4×4 wavevectors, with the long-ranged forces of the Born charges. A mode's diffusivity sums its couplings to the others by the heat flux, and we gave that sum's delta function a Gaussian's standard deviation of 1.5 meV, which is four spacings of the lower half of the modes. The modes have Bose–Einstein statistics, and the structure is frozen at every temperature. Anharmonicity, the long free paths of sound waves, any electrons' heat and a film's interfaces are left out.", "known_error": "It usually reads low, and it failed its check on films. For about 55 bulk oxide glasses at room temperature, it gave a median 0.8 of the measured value, and 0.65 to 1.1 for eight in ten. About a quarter of those were measured as diffusivities, which we multiplied by our own heat capacities. For 19 oxide and nitride films the median was 0.8 too, but that range was 0.5 to 1.6, and it predicted the changes between one laboratory's films no better than assuming none. In–Zn and In–Ga–Zn oxides read 0.45 to 0.75, and no oxide of Hf or Zr could be checked. Other temperatures are nearly unchecked, and the cold values can be much lower still, as Si₃N₄'s was at 100 K.", "at_300_k_w_per_m_k": 0.898, "along_x_y_and_z_at_300_k_w_per_m_k": [0.926, 0.848, 0.919], "by_temperature_w_per_m_k": {"100 K": 0.353, "150 K": 0.545, "200 K": 0.696, "250 K": 0.811, "300 K": 0.898, "400 K": 1.01, "500 K": 1.08, "600 K": 1.13}}, "dielectric_response": {"method": "Perturbation theory in r²SCAN+rVV10 by our DFT code, on a shifted 2×2×2 mesh, with the ions' part from the harmonic modes at Γ. One soft mode can dominate that part in a cell.", "known_error": "These weren't themselves checked against measurements. In 356 oxide cells both constants were a median 2% above those of a method in VASP, whose static constant erred by about 25% against measured oxides. That one was 1.6 to 1.8 times too high for five of nine films with much La or Zr, and only 0.4 to 0.6 of the four highest measured constants, those of Nb₂O₅, SrTa₂O₆, LaLuO₃ and a bismuth borate.", "electronic_dielectric_constant": 4.07, "static_dielectric_constant": 11.3, "mean_born_charges_e": {"Al": 2.81, "Hf": 4.46, "N": -2.53, "O": -2.17, "Si": 3.33, "Zr": 4.46}}, "run_times": ["r²SCAN+rVV10 relaxation, perturbation theory with a field and Allen–Feldman sums in our DFT code (99 atoms): 462 s on 16 vCPUs (AMD EPYC)."]}